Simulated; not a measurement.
{"formula": "RbPb2Br5", "space_group": "I4/mcm", "property": "the band gap as a Kohn–Sham gap plus an explicit derivative discontinuity", "method": {"name": "the GLLB-SC potential, starting from the crystal as relaxed in r²SCAN+rVV10", "program": "GPAW 26.7.0", "run_in": "GLLB-SC", "in_general": "Kuisma and colleagues' potential (2010) models exact exchange, and jumps when an electron is added. It runs self-consistently on the ground state's structure, in any antiferromagnetic order, without spin–orbit coupling. Against measured gaps (Tran and Blaha's list, 2017), at measured cells, ours err by 0.35 eV without bias for 29 common s–p semiconductors. They average 0.8 eV too high for 19 wide-gap insulators, and 0.9 too low for four copper(I) compounds. GPAW gives the levels and the discontinuity, and our own scripts find the band edges. Any check in JDFTx uses pseudopotentials from an atomic solver of our own, since it can't read GPAW's files."}, "values": {"band_gap_in_GLLB-SC_in_eV": 5.0, "excess_of_the_least_direct_gap_over_the_band_gap_in_GLLB-SC_in_eV": 0.12}, "structure": {"cell": {"a": 8.394, "c": 14.41}, "sites": [["Rb", "4a", 0, 0, 0.25], ["Pb", "8h", 0.1633, 0.6633, 0], ["Br", "4c", 0, 0, 0], ["Br", "16l", 0.1549, 0.6549, 0.3629]], "relaxed_in": "r²SCAN+rVV10", "starting_structure": "a measured one from the Crystallography Open Database"}, "notes_on_the_results": {"notes": ["Band gap in GLLB-SC, by GPAW, on the structure that r²SCAN+rVV10 gave: 5.00 eV, indirect, from a point near k = (0.56, 0, 0.03) to the zone-boundary point k = (0, 0, 1). The least direct gap is 5.12 eV, at the zone-boundary point k = (0, 0, 1). Here k is in the reciprocal axes of the conventional cell.", "The Kohn–Sham levels lie 3.58 eV apart, and the derivative discontinuity raises the empty ones by 1.42 eV.", "Band gap in r²SCAN+rVV10 itself, by our DFT code in the ground state: 3.35 eV, indirect, from a point near k = (0.56, 0, 0.03) to the zone-boundary point k = (0, 0, 1)."]}, "run_times": {"this_calculation": ["GPAW, GLLB-SC ground state and band-edge search (16 atoms, 16 k-points): 10 min on 16 vCPUs (Intel Xeon)."]}}